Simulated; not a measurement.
{"formula": "Sm(IO3)3", "space_group": "P2_1/c", "property": "point defect", "of": {"defect": "Sm vacancy"}, "method": {"name": "r²SCAN supercell at one k-point, searched from several starting structures in PBEsol, corrected for its size, and set against HSE06's band edges", "program": "VASP 6.6.1, with our DFT code for the band edges and the permittivity, and pydefect 0.10.1 for the correction"}, "notes": ["Charges from +3 to −3 were calculated, in a supercell of 104 atoms whose images lie 11.2 Å apart. There, at one mean-value k-point, away from Γ, VASP relaxed 75 defect structures with PBEsol, and then, with r²SCAN, the best at each charge that the defect held. A relaxation stops, often at its first step in the second functional, once it is predicted to gain under 4 meV more in the first or 8 meV in the second, and that gain is counted. One that runs out of steps may have up to 50 meV left. The size correction (after Kumagai and Oba) uses a static permittivity of 7.9 to 9.7 by axis.", "Only the nearest neighbours are listed, so longer bonds may be left out.", "The remaining notes are on the crystal's structure and ground state.", "Sm is calculated as trivalent, with its 4f electrons held in the core, so their moment and levels are left out. Its PAW file is pslibrary's, regenerated with an added f projector that was set by agreement with VASP.", "Sm's empty 4f level may really lie below the conduction band, and narrow the gap.", "The gap in r²SCAN is usually too narrow, unless a real 4f level lies inside it.", "The ground state's values with spin–orbit coupling are our DFT code's without it, plus the changes that VASP finds in r²SCAN, since our DFT code can't add it with our PAW files that hold 4f electrons in the core."], "caution": "Some of these results are doubtful; see the notes after them.", "structure": {"cell": {"a": 7.205, "b": 8.596, "c": 13.499, "beta": 99.6}, "sites": [["Sm", "4e", 0.1736, 0.2433, 0.1444], ["I", "4e", 0.1692, 0.7061, 0.112], ["I", "4e", 0.2681, 0.0223, 0.8904], ["I", "4e", 0.3282, 0.544, 0.8578], ["O", "4e", 0.0224, 0.5232, 0.3873], ["O", "4e", 0.0283, 0.1691, 0.4864], ["O", "4e", 0.1478, 0.6919, 0.825], ["O", "4e", 0.1586, 0.5274, 0.1824], ["O", "4e", 0.233, 0.2086, 0.8256], ["O", "4e", 0.3207, 0.0792, 0.0205], ["O", "4e", 0.338, 0.0285, 0.2327], ["O", "4e", 0.3627, 0.6641, 0.0466], ["O", "4e", 0.4745, 0.1727, 0.6354]], "relaxed_in": "r²SCAN", "starting_structure": "a calculated one from the Materials Project"}, "values": {"stable_charges": null, "transition_levels": null, "formation_energy_with_fermi_level_at_valence_band_top_eV": null, "formation_energy_with_fermi_level_in_mid_gap_eV": null}, "ground_state": {"method": "r²SCAN", "program": "our DFT code", "energy_above_hull_meV_per_atom": 6, "magnetic_order_without_4f_moments": "none"}, "notes_on_the_results": {"notes": ["The band edges are HSE06's, by our DFT code, 5.0 eV apart. Aligned by the mean electrostatic potential, HSE06's valence-band top lies 0.60 eV below r²SCAN's, and its conduction-band bottom 0.37 eV above r²SCAN's, whose gap is 4.03 eV with the supercell's settings. These values leave out spin–orbit coupling, which narrows the ground state's gap by 0.04 eV. The 4f electrons of Sm are held in the core, so any band edge, level or trapping that they would bring is left out. Unless it is said below, a deep level stays put while those edges move, so its depth changes by that edge's shift.", "The defect's levels aren't settled, since at a charge of +3, 0 and −1 the whole cell rearranged. Started from the same rearrangement, the perfect supercell gains nothing that matters in PBEsol, so the rearrangement is the defect's own, and reaches too far for this cell.", "The study goes on without counting those runs of the defect, so none of the numbers below is settled. As the Fermi level rises through the gap, the defect's charge goes from +1 to 0, then −2, then −3. (+1/0) lies 1.60 eV above the valence-band top and 3.39 eV below the conduction-band bottom. (0/−2) isn't settled: it comes out 1.73 eV above the valence-band top and 3.26 eV below the conduction-band bottom, but would move towards the trapped hole's level by as much as that one is too deep, divided by its change of charge. The crossing (0/−3) doesn't depend on that, and lies 1.91 eV above the valence-band top. (−2/−3) lies 2.28 eV above the valence-band top and 2.71 eV below the conduction-band bottom: its hole traps itself on a pair of O that were 2.75 Å apart. That comes from the closed shell's own orbital, counted from the band edge, which avoids the self-interaction that spreads such a carrier. This level moves with that edge, so HSE06's shift is no part of its depth.", "At a charge of −3, its 8 nearest O (at first 2.31 to 2.55 Å away) move by up to 0.7 Å outwards. At a charge of 0, with one unpaired electron and 94% of the atoms' spin on two O, one O atom nearby moves 1.2 Å away from the site, and then has 1 I at 1.81 Å, while 5 other O atoms move 0.6 to 1.1 Å, and two O have formed a bond of 1.33 Å. At a charge of +1, one O atom nearby moves 1.7 Å, and then has 1 I at 1.79 Å, while 5 other O atoms move 0.9 to 1.7 Å, and 3 atoms have between them formed 2 O–O bonds of 1.43 Å. At a charge of −2 the defect has the trapped hole. It is shared by two O, which close from 2.75 to 2.35 Å and hold 56% and 37% of its orbital.", "Formation energy, not settled: 3.60 eV with the Fermi level in mid-gap (3.74 eV at the valence-band top and −3.89 eV at the conduction-band bottom), with a chemical potential, counted from the element at 0 K, of −9.99 eV for Sm, in equilibrium with I₂ gas at 1000 K and 1 bar and solid Sm₃IO₈ (structure by analogy). By these energies the crystal can't form from I₂ and O₂ at 1000 K and 1 bar (−1.06 eV for I and −1.10 eV for O), so the growth that needs the least of those gases is taken, whether or not it is the best. Where the energy is below zero, the defect would form until it had moved the Fermi level. The competing phases have Sm only as trivalent, so a real phase with another valence could raise the defect's least cost.", "At a charge of −2 the defect can capture an electron from the conduction-band bottom, which frees 2.71 eV. Its luminescence isn't settled, since its levels aren't, so these numbers are only for information. The atoms then move, by 6.0 amu^½ Å in mass-weighted distance, and give 1.44 eV to phonons, so the emission peaks at 1.26 eV. Of that relaxation, 0.29 eV is the correction for the cell's size, mostly for the ions' polarisation beyond it. The motion and its forces are only those within the cell. By the forces that set off that motion, the phonons' mean energy is 47 meV, and so the Huang–Rhys factor is 31. That makes the band 0.61 eV wide at half its height in the cold, and 0.72 eV at 300 K. The two states' parabolas cross 0.28 eV up, which is the classical barrier to capture without light. Any error in HSE06's gap passes into these energies.", "At a charge of +3, +1, 0 and −1 at least one starting structure didn't settle, or rearranged the whole cell, and is left out. At a charge of −1 or above, the vacancy's holes can bond the anions around it in many ways. So further starting structures brought those anions together, or moved one towards the empty site. The most promising new structures, if any, were also relaxed in r²SCAN, and count where it finds them clearly lower. A still lower one isn't ruled out.", "These further numbers aren't settled. States at a charge of +3 and +2 aren't counted, since this method can't put a further, loosely held hole on the same footing as the trapped first one. States at a charge of 0 and −1 aren't counted, since the whole cell rearranged. If they are counted, then by r²SCAN's own states, at +3, +2, +1, 0, −1, −2 and −3, without the trapped one, (+3/+2) lies 0.36 eV above the valence-band top, (+2/+1) lies 0.95 eV above the valence-band top, (+1/0) lies 1.23 eV above the valence-band top, (0/−1) lies 1.79 eV above the valence-band top and (−1/−3) lies 2.16 eV above the valence-band top.", "The remaining notes are on the crystal's structure and ground state.", "The crystal lies 6 meV per atom above another structure of this formula, one built by analogy with a form of PrI₃O₉, in space group P2_1/c too but with its atoms arranged differently."], "on_the_method": {"known_error": "This sort of defect wasn't checked systematically, but donors' levels deeper than 0.1 eV were 0.4 eV from measured ones on average, and anion vacancies' 0.6 eV; formation energies were 0.5 eV off for Schottky and Frenkel pairs, nearly all in halides, and a like calculation of neutral oxygen vacancies was 0.8 eV off."}}, "run_times": {"this_property": ["Our DFT code, r²SCAN single point (52 atoms, 18 k-points): 10 s on 16 vCPUs (AMD EPYC).", "Our DFT code, HSE06 single point with band energies (52 atoms, 8 k-points, bands at 1 k-point): 6.9 min on 32 vCPUs (Intel Xeon).", "Our DFT code, r²SCAN single point with band energies (52 atoms, 24 k-points, bands at 4 k-points): 12 s on 16 vCPUs (AMD EPYC).", "Our DFT code, r²SCAN DFPT Γ-point phonons, permittivity and Born charges with their ground state (52 atoms, 18 k-points): 83 min on 16 vCPUs (AMD EPYC).", "pydefect, finite-size charge corrections, 93 runs: 2 to 5 s each on 4 vCPUs, summing to 3.8 min.", "Its runs, timed or not, include those on the perfect crystal, and any on an element, but not those behind its hull of competing phases."]}}